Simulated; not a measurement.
{"film": "amorphous InGaZnO₄ of low density (4.75 g/cm³)", "defect": "one added H", "method": "Plane-wave PAW DFT in VASP 6.6.1, with the potentials In_d, Ga_d_GW, Zn, O and H, at 450 eV, in a periodic amorphous cell of about 72 metal atoms, made self-consistent at the one k-point (¼, ¼, ¼). Each run begins with a rough one in PBEsol, which in a charged cell gives a BRMIX warning, as it starts from neutral atoms. Every run is a single point at a structure that r²SCAN relaxed in our DFT code, in a cell that a learned potential had quenched. A defect's structure is a minimum from a search about one site. It needn't be the lowest there, nor its charge the stable one. The cell has one defect for about 100 O, and a uniform background cancels any charge. Its O are matched to the perfect film's by the least movement, which also names any vacant site, and a distance from the defect is from the nearest of that site and its H. r²SCAN and LAK are meta-GGAs, and HSE06 is a screened hybrid. A quadrupole coupling, as NMR sees it, is C_Q = eQV_zz/h, where V_zz is the largest principal value in size of the electric field gradient at the nucleus, with the atoms at rest and no spin. η is that tensor's asymmetry, from 0 to 1, and near 1 the sign of C_Q means little. Q is 2.85783 for ²H, −25.58 for ¹⁷O, 772 for ¹¹⁵In, 107 for ⁷¹Ga and 122 for ⁶⁷Zn, in mb (Pyykkö, Mol. Phys. 116, 1328, 2018), the last good to 8%. The cores are frozen, so their polarisation is left out. The atoms described are any H, any hydroxyl's O, the nearest metal to any H on metal and, where electrons are trapped, the nearby metal or pair of metals whose spheres gain most s electrons in r²SCAN. Beside an H, those must also match the metals that hold the electrons in our DFT code. If that leaves no O or no metal, the most changed one is added, which is that within 4 Å whose 1s level the defect moves most, up or down. In, Ga and Zn count as bonded to O within 2.65, 2.35 and 2.5 Å, and to H within 2.45, 2.2 and 2.25, and H to O within 1.3.", "film's_making": "The film is modelled by 8 cubic, periodic and stoichiometric cells of 168 atoms, with no surface and no hydrogen of their own. A learned potential cooled each from a melt, at 10 K/ps from 1,900 to 700 K, in a swollen box that it then released, which left it less dense, with wider voids. r²SCAN relaxed the cells to zero pressure, though a cube keeps a shear stress of about 1 GPa, and aged them: it put a vacancy (neutral, and +2) or a proton at each O, or a hydride beside each metal atom, relaxed, undid that and relaxed again, and kept any form that was over 0.04 eV lower with no O–O or metal–metal bond. A wider search can still find lower ones. A sputtered or ALD film isn't made so, and its structure may differ.", "known_errors": "Against PySCF's r²SCAN with all electrons in 11 small molecules, the gradients at In, Ga and Zn were on average 10 to 12% too small with the usual potentials, and 2 to 4% with semicore ones, which free the next s and p shells. With either they were about 4% too small at O, and 3% too large at H. In four cells of amorphous InGaZnO₄, semicore potentials raised In's by 10%, Ga's by 9% and Zn's by 4%. No value here is corrected for that. In five defects' cells with the usual potentials, a cutoff of 600 eV or four k-points moved an element's in r²SCAN by under 1% on average. No larger cell was tried, and no second code has repeated a film.", "lab_check": "Against seven measured couplings of Zn, Ga and O in crystalline oxides and hydroxides, r²SCAN's median miss was 20%, which misses our bar of 15%, LAK's 20% and HSE06's 18%. r²SCAN's were 20 to 26% too small at three Ga, 43% at the one Zn, and up to 17% too large at three O. With semicore potentials, which we tried afterwards, its median miss was 18%. We found none at In or H, or in a film.", "series": "Quadrupole couplings: added H atoms in amorphous InGaZnO₄ of low density (4.75 g/cm³)", "cell": {"name": "cell 4, site 78", "atoms_with_no_defect": "In24 Ga24 Zn24 O96", "side_Å": 13.71, "film's_density_g/cm³": 4.75}, "charge": "−1", "hydrogen_is": "H on metal", "atoms_within_4_Å_of_the_defect_or_described_below,_by_their_numbers_in_this_cell,_xyz_in_Å": "H 168: 0.00 0.00 0.00; Ga 29: -0.93 -1.22 -0.47; Zn 59: -0.07 1.73 -1.11; O 144: -0.40 -1.63 -2.22; O 86: -2.71 -0.77 -0.29; O 141: -0.82 -2.76 0.66; O 78: -1.42 0.98 -2.43; O 77: 1.24 1.03 -2.54; O 154: 1.14 2.80 0.10; O 147: -0.96 -0.61 2.89; Ga 33: -0.12 -0.09 -3.21; O 136: -1.35 3.10 -0.52; Zn 54: 1.73 2.27 1.91; O 84: 2.57 0.52 2.38; O 82: 0.31 1.77 3.24; In 16: 1.00 -0.19 3.60; In 8: -1.83 1.29 3.19; In 4: -1.95 -2.35 2.43; In 6: -3.35 0.33 -2.05", "about_this_form": ["This form came from a search for H on metal, which usually isn't the lowest at this charge: in r²SCAN a hydroxyl beside a metal–metal bond is often lower."], "nuclei": [{"nucleus": "²H of atom 168", "is": "an H on metal", "neighbours_(and_how_many_O_each_metal_has)": "Ga at 1.60 Å (3 O), Zn at 2.05 Å (4 O); nearest O at 2.78 and 2.83 Å", "C_Q_MHz": {"r²SCAN": 0.065, "LAK": 0.068, "HSE06": 0.066}, "η": {"r²SCAN": 0.22, "LAK": 0.22, "HSE06": 0.23}}, {"nucleus": "¹⁷O of atom 86", "is": "the most changed O within 4 Å", "neighbours_(and_how_many_O_each_metal_has)": "Ga at 1.84 Å (3 O), In at 2.14 Å (5 O), In at 2.17 Å (5 O)", "from_the_defect_Å": 2.83, "in_the_perfect_film": "Ga at 1.82 Å (4 O), In at 2.19 Å (5 O), In at 2.22 Å (5 O)", "moved_from_there_Å": 0.14, "in_the_perfect_film_in_r²SCAN": {"C_Q_MHz": 3.37, "η": 0.97}, "C_Q_MHz": {"r²SCAN": 4.21, "LAK": 3.83, "HSE06": 4.48}, "η": {"r²SCAN": 0.83, "LAK": 0.9, "HSE06": 0.8}}, {"nucleus": "⁷¹Ga of atom 29", "is": "the nearest metal to an H on metal", "neighbours": "O at 1.84, 1.87 and 1.92 Å; H at 1.60 Å; nearest metal Ga at 3.07 Å", "from_the_defect_Å": 1.6, "in_the_perfect_film": "O at 1.82, 1.84, 1.87 and 1.88 Å; nearest metal Zn at 2.81 Å", "moved_from_there_Å": 1.11, "in_the_perfect_film_in_r²SCAN": {"C_Q_MHz": 16.1, "η": 0.94}, "C_Q_MHz": {"r²SCAN": 14.6, "LAK": 14.5, "HSE06": 15.1}, "η": {"r²SCAN": 0.77, "LAK": 0.75, "HSE06": 0.74}}], "other_atoms_within_4_Å": {"columns": "the atom (and its neighbours), its distance from the defect in Å, C_Q in MHz in the perfect film in r²SCAN, the same here in r²SCAN, LAK and HSE06, and η here in r²SCAN", "rows": ["Zn 59 (4 O and 1 H, was 4 O) 2.05 46.3 35.5 36.2 35.7 0.20", "O 144 (Ga2Zn) 2.78 -4.66 4.65 4.25 4.80 0.69", "O 141 (InGa2) 2.95 4.84 4.86 4.52 5.02 0.43", "O 78 (InGaZn) 2.98 3.80 3.71 3.36 3.83 0.76", "O 77 (Ga2Zn) 3.01 -3.31 3.69 3.48 3.75 0.91", "O 154 (GaZn3) 3.02 1.61 1.65 1.45 1.70 0.20", "O 147 (In3) 3.11 5.17 5.13 4.63 5.42 0.47", "Ga 33 (4 O) 3.22 15.0 14.6 14.5 15.2 0.93", "O 136 (Ga2Zn) 3.42 4.33 4.61 4.27 4.80 0.67", "Zn 54 (4 O) 3.43 18.8 19.5 19.8 19.8 0.92", "O 84 (InGaZn) 3.54 4.63 4.62 4.22 4.81 0.62", "O 82 (In2Zn2) 3.71 -1.24 -1.25 -1.21 -1.30 0.22", "In 16 (5 O) 3.74 -310 321 316 338 0.95", "In 8 (5 O) 3.89 286 289 284 304 0.63", "In 4 (4 O) 3.90 194 182 181 195 0.43", "In 6 (5 O) 3.94 209 185 182 195 0.47"]}, "run_times": ["r²SCAN ground state, with core levels and field gradients, in VASP, 2 runs (168 to 169 atoms): 566 to 963 s each on 16 vCPUs (Intel Xeon).", "LAK ground state, with core levels and field gradients, in VASP (169 atoms): 751 s on 16 vCPUs (Intel Xeon).", "HSE06 ground state, with core levels and field gradients, in VASP (169 atoms): 2,494 s on 16 vCPUs (AMD EPYC)."]}